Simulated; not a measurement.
{"formula": "Pd3CuSb8", "space_group": "R-3", "property": "relaxed structure and formation energy", "method": {"name": "r²SCAN", "program": "dft", "known_error": "On compounds other than oxides and halides in our tests, it missed measured formation enthalpies by 0.06 eV per atom and volumes by 1.6% on average. Its competing phases and elements may have used any of our builds. Put on one zero, their energies agreed within 0.13 meV per atom in nine of ten, but about one magnetic run in fifty ended in another state."}, "notes": ["A learned potential took the relaxation's first steps, and DFT finished it. No distortion of lower symmetry was looked for, except any that an order of spins or orbitals brings, so the crystal may be unstable against one.", "The values with spin–orbit coupling rest on a further run, with no atom moved. All the others leave it out.", "The hull is built from a list of measured and predicted phases of these elements, in the same method. Most of those were relaxed by a learned potential and then loosely by DFT, which in a few left the potential's cell as it was.", "In our tests the cohesive energies of 22 transition metals missed by 0.4 eV per atom on average, and a compound carries its elements' errors in proportion.", "The states at the Fermi level are averaged over about 0.1 eV.", "A label such as Sb1 counts that element's sites, in the structure's order.", "The formation energy is relative to fcc Pd (ferromagnetic in r²SCAN, unlike the real metal; the moments lower that metal by about 10 meV per Pd atom), fcc Cu and rhombohedral Sb.", "Our list of phases has no other structure of this formula, so none was compared."], "values": {"formation_energy_eV_per_atom": -0.226, "energy_above_hull_meV_per_atom": 32, "cohesive_energy_eV_per_atom": 3.27, "band_gap_eV": 0.0, "states_at_fermi_level_per_eV_per_atom": 0.34, "unenhanced_sommerfeld_coefficient_mJ_per_K2_per_mol_of_atoms": 0.81, "density_g_per_cm3": 8.17, "volume_Å3_per_atom": 22.97, "magnetic_order": "none", "formation_energy_with_spin_orbit_eV_per_atom": -0.223, "band_gap_with_spin_orbit_eV": 0.0, "states_at_fermi_level_with_spin_orbit_per_eV_per_atom": 0.35, "dimensions_of_bonding": 3, "is_polar": false, "nearest_neighbours_Å": {"Cu–Sb": 2.68, "Pd–Sb": 2.69}, "neighbours": {"Pd": "6 Sb (2 at 2.69, 2 at 2.70 and 2 at 2.71 Å) [octahedron, angles 84 to 96°]", "Cu": "6 Sb at 2.68 Å [octahedron, angles 85 to 95°]", "Sb1": "3 Pd at 2.69 Å and 1 Sb at 2.84 Å", "Sb2": "1 Cu at 2.68 Å, 2 Pd at 2.70 and 2.71 Å and 1 Sb at 2.86 Å"}, "lowest_mixture_of_other_formulas": [{"formula": "PdSb2", "space_group": "Pa-3", "share_of_atoms": 0.75, "formation_energy_eV_per_atom": -0.344, "structure_is_from": "the Materials Project"}, {"formula": "Sb", "share_of_atoms": 0.167}, {"formula": "Cu", "share_of_atoms": 0.083}], "energy_above_that_mixture_meV_per_atom": 32}, "structure": {"cell": {"a": 9.187, "c": 11.314}, "sites": [["Pd", "9d", 0.5, 0, 0.5], ["Cu", "3b", 0, 0, 0.5], ["Sb", "6c", 0, 0, 0.1254], ["Sb", "18f", 0.0025, 0.2502, 0.6239]], "relaxed_in": "r²SCAN", "before_relaxation": {"source": "a calculated one, made by putting other elements into a structure from the Materials Project or the Crystallography Open Database and relaxing it with the learned potential PET-OMat", "space_group": "R-3", "cell": {"a": 9.253, "c": 11.381}, "sites": [["Pd", "9d", 0.5, 0, 0.5], ["Cu", "3b", 0, 0, 0.5], ["Sb", "6c", 0, 0, 0.1259], ["Sb", "18f", 0.0031, 0.2498, 0.6238]]}}, "notes_on_the_results": {"notes": ["The relaxed crystal is itself among the listed phases, one built by analogy with a form of Pd₃AuSb₈.", "No lower state came from starting with parallel spins."]}, "run_times": {"relaxation_and_ground_state": ["r²SCAN single point, 2 runs (12 atoms): 12 s (128 k-points, light settings) and 14 s (32 k-points, spin-polarised) on 4 vCPUs (AMD EPYC).", "r²SCAN single point, 3 runs (12 atoms): from 9 s (128 k-points, spin-polarised, light settings) to 15 s (432 k-points) on 16 vCPUs (AMD EPYC), summing to 35 s.", "r²SCAN relaxation (12 atoms, 128 k-points, 5 steps): 11 s on 16 vCPUs (AMD EPYC).", "r²SCAN single point with band energies (12 atoms, 196 k-points, bands at 136 k-points): 13 s on 16 vCPUs (AMD EPYC).", "r²SCAN single point with density of states (12 atoms, 81 k-points, 648-point k-mesh for the density of states): 11 s on 16 vCPUs (AMD EPYC).", "r²SCAN+SOC single point with density of states (12 atoms, 81 k-points, 648-point k-mesh for the density of states): 34 s on 16 vCPUs (AMD EPYC).", "Together these used 29 vCPU-minutes."]}}